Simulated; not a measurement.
{"formula": "Mn2Pd9Zn", "space_group": "P4/mmm", "property": "altermagnetism and spin splitting", "method": {"name": "r²SCAN", "program": "dft", "known_error": "Its classing of a given order agreed with a second analysis for all 137 antiferromagnets in our tests, so it is as sure as the calculated order and structure."}, "notes": ["The remaining notes are on the crystal's structure and ground state.", "r²SCAN can give a metal moments that are too large, or that the real one lacks, and can choose the wrong order."], "structure": {"cell": {"a": 3.89, "c": 11.69}, "sites": [["Mn", "2g", 0, 0, 0.3313], ["Pd", "1c", 0.5, 0.5, 0], ["Pd", "2e", 0, 0.5, 0.5], ["Pd", "2h", 0.5, 0.5, 0.3332], ["Pd", "4i", 0, 0.5, 0.1652], ["Zn", "1a", 0, 0, 0]], "relaxed_in": "r²SCAN", "starting_structure": "a calculated one from the Alexandria database"}, "values": {"is_altermagnet": false, "largest_spin_moment_within_a_sphere_μB": 4.17}, "ground_state": {"method": "r²SCAN", "program": "dft", "energy_above_hull_meV_per_atom": 19, "magnetic_order": "antiferromagnetic"}, "notes_on_the_results": {"notes": ["In the calculated order, spins are parallel out to 6.77 Å, and opposed in all of the Mn–Mn pairs at 7.75 Å and in none at 7.78 Å. The real crystal's pattern can be another.", "It isn't an altermagnet, since a translation takes one spin's atoms to the other's, which makes the two spins' bands the same at every k-point. None of the orders that were searched is one."]}}